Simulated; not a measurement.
{"formula": "Rb2Ag2US4", "space_group": "C2/m", "property": "effective masses", "method": {"name": "r²SCAN+rVV10 without spin–orbit coupling or phonons, as the bare bands' conductivity masses, averaged over each edge's carriers at 300 K", "program": "The DFT code and BoltzTraP2 26.3.1"}, "notes": ["A carrier's mass is the harmonic mean over directions.", "The distance to the next band is the least at one k-point, among the states within 0.1 eV of the edge.", "A density-of-states mass is that of one band with both spins which would hold as many carriers.", "The moments are held in their order, which a real crystal may have lost at 300 K. Another order, even of nearly the same energy, can halve or double a heavy mass.", "Values are capped at 50 mₑ. A heavier mass is only rough, and the interpolation's noise can make it far too light.", "In reality an actinide's 5f bands are much changed by spin–orbit coupling and by correlation, which are left out, so the figures for any edge that is made of them are only a rough guide.", "Coordinates of k are in the reciprocal axes of the conventional cell.", "The remaining notes are on the crystal's structure and ground state.", "A partly filled 5f shell has several states in r²SCAN, and a calculation can end in one that is up to 0.1 eV per atom above the lowest, with another gap and another ranking of the magnetic orders.", "The ground state's moments on uranium are the spins alone, without the orbital moments that spin–orbit coupling brings. The real moments on uranium, and their order, may be quite different, or they may vanish.", "r²SCAN puts the filled 5f levels of uranium too high and the empty ones too low, so the real gap may be much wider than r²SCAN's.", "The ground state's two gaps alone don't show whether spin–orbit coupling has inverted the bands.", "With spin–orbit coupling a gap in r²SCAN+rVV10 is usually too narrow, unless the bands are inverted, so it needn't be nearer the real one than the gap without.", "r²SCAN+rVV10 can choose the wrong magnetic order, or give one to a crystal that really has none."], "caution": "Some of these results are doubtful; see the notes after them.", "values": {"electron_mass_mₑ": 3.2, "electron_masses_by_direction_mₑ": {"at 6° from a": 2.0, "along b": 2.9, "at 6° from the normal to the ab plane": 9.4}, "electron_density_of_states_mass_mₑ": 2.4, "effective_density_of_conduction_states_at_300_K_per_cm3": 9.6e+19, "conduction_bottom_at": "zone-boundary point k = (1, 0, 0)", "distance_to_the_next_conduction_band_of_its_spin_eV": 0.12, "distance_to_the_conduction_bottom_of_the_other_spin_eV": 0.77, "hole_mass_mₑ": 2.5, "hole_masses_by_direction_mₑ": {"along b": 0.94, "along a": 8.0, "normal to the ab plane": "over 50"}, "hole_density_of_states_mass_mₑ": 3.1, "effective_density_of_valence_states_at_300_K_per_cm3": 1.4e+20, "valence_top_at": "Γ", "distance_to_the_next_valence_band_of_its_spin_eV": 0.33, "distance_to_the_valence_top_of_the_other_spin_eV": 0.79}, "structure": {"cell": {"a": 14.958, "b": 4.129, "c": 7.816, "beta": 109.95}, "sites": [["Rb", "4i", 0.1348, 0, 0.5668], ["Ag", "4i", 0.3194, 0, 0.0191], ["U", "2a", 0, 0, 0], ["S", "4i", 0.1906, 0, 0.1868], ["S", "4i", 0.4893, 0, 0.23]], "relaxed_in": "r²SCAN+rVV10", "starting_structure": "a calculated one from the Alexandria database"}, "ground_state": {"method": "r²SCAN+rVV10", "program": "dft", "energy_above_hull_meV_per_atom": 0, "magnetic_order": "ferromagnetic", "kind_of_order_is_decided_in_this_method": false}, "notes_on_the_results": {"notes": ["Holes, whose edge lies at Γ: 0.94 mₑ along b, 7.96 along a and 190 normal to the ab plane, with a harmonic mean of 2.51. Their density-of-states mass, that of one band with both spins which would hold as many carriers as all their valleys do, is 3.11 mₑ. At the edge's own wavevector, the next band of its spin lies 0.44 eV lower. Among the states within 0.1 eV of the edge, that vertical distance falls to about 0.33 eV. The other spin's edge lies about 0.79 eV lower.", "HSE06 puts the conduction bottom at zone-boundary point k = (0.5, 0.5, 0), so the electrons' masses may differ from these.", "The gap of these bands, 0.63 eV, is well under HSE06's, 2.29, so their edges may be other states than the real ones, or have other shapes.", "The remaining notes are on the crystal's structure and ground state.", "The magnetic order is undecided, since the states that were compared may fill their orbitals differently."], "on_the_method": {"known_error": "We have no test on magnets or on bands as narrow as its electrons', whose masses depend strongly on the functional, and whose real carriers often hop as small polarons."}}, "run_times": {"this_property": ["r²SCAN+rVV10 single point with band energies, 5 runs (9 atoms, 200 k-points, spin-polarised): from 50 s (bands at 72 k-points) to 1.9 min (bands at 207 k-points) on 16 vCPUs, summing to 7.8 min.", "BoltzTraP2, band interpolation and Boltzmann transport (9 atoms, 5 bands, 534 irreducible k-points): 5 s on 4 vCPUs (AMD EPYC).", "Together these used 2.1 vCPU-hours."]}}